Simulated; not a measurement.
{"formula": "BaCrPuN4", "space_group": "P-1", "property": "refractive index and optical absorption", "method": {"name": "r²SCAN by independent particles, moved to HSE06's gap, without excitons, local fields, phonons or spin–orbit coupling", "program": "dft", "known_error": "We have no test on magnets, and in our tests on 54 other crystals with direct gaps over 1.2 eV, it missed the refractive index measured below the gap by 3% on average."}, "notes": ["Spin–orbit coupling, which is left out, splits a partly filled f shell, and may change the gap and this spectrum markedly.", "The onsets share the error of HSE06's gap. We have no test on such magnets, and in our tests on four magnetic dioxides of actinides HSE06 missed the measured gap by 0.3 eV on average.", "Coordinates of k are in the reciprocal axes of the conventional cell.", "The remaining notes are on the crystal's structure and ground state.", "A partly filled 5f shell has several states in r²SCAN, and a calculation can end in one that is up to 0.1 eV per atom above the lowest, with another gap and another ranking of the magnetic orders. An order of the 5f electrons can distort a crystal far more here than it really does: in our tests it strained a cubic one by 3.5%.", "r²SCAN puts the filled 5f levels of plutonium too high and the empty ones too low, so the real gap may be much wider than r²SCAN's.", "r²SCAN can choose the wrong magnetic order, or give one to a crystal that really has none."], "caution": "Some of these results are doubtful; see the notes after them.", "values": {"refractive_index_at_long_wavelengths": 2.7, "electronic_permittivity": 7.3, "refractive_index_at_589_nm": 3.14, "refractive_index_at_589_nm_by_polarisation": {"nearly perpendicular to the ab plane": 2.67, "nearly perpendicular to the bc plane": 3.14, "at 8° from b": 3.57}, "birefringence_at_long_wavelengths": 0.472, "birefringence_at_589_nm": 0.896, "abbe_number": null, "onset_of_direct_absorption_at_1_per_μm_eV": 1.98, "onset_above_band_gap_eV": 0.15, "onset_of_direct_absorption_at_10_per_μm_eV": 2.35, "direct_absorption_at_589_nm_per_μm": 8.5, "efficiency_of_an_ideal_solar_cell_0.5_μm_thick_by_direct_absorption_percent": 21.3}, "structure": {"cell": {"a": 5.616, "b": 5.739, "c": 7.416, "alpha": 72.39, "beta": 89.1, "gamma": 85.44}, "sites": [["Ba", "2i", 0.2493, 0.2111, 0.0749], ["Cr", "2i", 0.2562, 0.7302, 0.6713], ["Pu", "2i", 0.269, 0.2724, 0.5505], ["N", "2i", 0.0181, 0.5503, 0.6869], ["N", "2i", 0.24, 0.9275, 0.8102], ["N", "2i", 0.2887, 0.922, 0.4505], ["N", "2i", 0.4975, 0.4766, 0.2903]], "relaxed_in": "r²SCAN", "starting_structure": "a calculated one from the Alexandria database"}, "ground_state": {"method": "r²SCAN", "program": "dft", "energy_above_hull_meV_per_atom": 37, "magnetic_order": "ferromagnetic", "kind_of_order_is_decided_in_this_method": false}, "notes_on_the_results": {"notes": ["Every transition is moved up by 1.22 eV, which makes the least direct gap 1.95 eV, as in HSE06. The band gap in HSE06 is 1.84 eV, and without phonons nothing is absorbed between the two.", "The transition across r²SCAN's least direct gap, at the zone-boundary point k = (0, 0.5, 0), is forbidden or nearly so: its Kane energy 2|p|²/m is under 0.01 eV. The first transition at that point whose mean Kane energy is 1 eV or more lies 2.56 eV higher.", "Some polarisation reaches 1 per μm at 1.96 eV, and at 2.26 eV all of them do, a spread of 0.30 eV. The first polarisation lies at 31° from b and the last nearly perpendicular to the ab plane, 84° apart.", "Up to 9 eV, the mean ε₂, smoothed by 0.1 eV, has peaks of 4.0 at 2.8 eV, 6.7 at 5.1 eV and 6.6 at 6.6 eV.", "Light of 589 nm lies above the direct gap, so the index there is the real part of a complex one, which we haven't tested and which can change fast with the wavelength. The mean index doesn't rise from 656 nm to 486, where it is 3.07 and 2.99, so it has no Abbe number.", "Sunlight (AM1.5G) offers 18.6 mA/cm² above the band gap of 1.84 eV, of which a film 500 nm thick on a mirror, with no reflection at its front, absorbs 15.1 by direct transitions. With only the radiative loss of a perfect absorber with that gap, a film's efficiency would be 21.3%. That is as uncertain as the absorption near the edge.", "The shift exceeds the gap that it corrects, so the strength of the absorption near the edge is uncertain. Where that absorption is strong, the index is uncertain too, even at long wavelengths. In a magnet one shift for all transitions is crude, and those within an ion's own shell, which colour many such crystals, are missing. With Pu, spin–orbit coupling could lower the edge by anything from almost nothing to about 1.2 eV, and no value from this spectrum is corrected for that. If p, d or f levels of Pu form a band edge, spin–orbit coupling mixes them, which can brighten a weak or forbidden transition, though not one that parity forbids, and can shrink the spread between polarisations. r²SCAN misplaces the f levels of Pu, so the transitions from or to them are unreliable.", "The remaining notes are on the crystal's structure and ground state.", "The crystal's relaxation began in space group P2_1/m with 14 atoms in the primitive cell, and didn't keep that symmetry.", "The ground state's moments on plutonium are the spins alone, without the orbital moments that spin–orbit coupling brings. The real moments on plutonium, and their order, may be quite different, or they may vanish.", "The magnetic order is undecided, since an order that lay near or below parallel spins in rougher runs has no final run on this structure."]}, "run_times": {"this_property": ["HSE06 single point with band energies, 2 runs (14 atoms, 45 k-points, bands at 7 k-points, spin-polarised): 15 to 32 min each on 16 vCPUs (Intel Xeon).", "PBEsol+U single point, 2 runs (14 atoms, 18 k-points, spin-polarised): 31 to 67 s each on 4 vCPUs (Intel Xeon).", "PBEsol+U search for the lowest filling of the orbitals (14 atoms, 18 k-points, spin-polarised, light settings): 2.0 min on 4 vCPUs (Intel Xeon).", "r²SCAN single point with independent-particle optics, 2 runs (14 atoms, 196 k-points, spin-polarised): 4.6 min (1 k-point for the optics, 63 empty bands) and 13 min (91 empty bands, k·p interpolation between the k-points) on 16 vCPUs (Intel Xeon).", "Together these used 18 vCPU-hours."]}}